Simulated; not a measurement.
{"formula": "K2TaF7", "space_group": "Pnma", "property": "orbital make-up of the electronic states", "method": {"name": "r²SCAN, with Löwdin's projections of the states", "program": "our DFT code", "known_error": "In our tests on 61 crystals, our DFT code and VASP agreed within 0.05 eV on a centre and 1 point on a share nine times in ten, but another choice of orbitals often changes a share by 10 to 60% of itself, and typically moves a centre by 0.1 eV, or by 0.3 for an early metal's d and 0.7 for a metal's p."}, "notes": ["Our DFT code projects the states on free atoms' orbitals, made orthogonal by Löwdin's method, and our own script averages over energy, so counts and shares are approximate.", "A shell's centre is the mean energy of the middle 80% of its filled states, over all its element's atoms, and its marks are the means around their 10% and 90% points. Its count includes its share of the bonds, so a formally empty shell has one too.", "What a shell has below the lowest energy that is counted, as in the 2s bands of N, O and F, is left out, so its count can be short.", "Energies are from the valence-band top, and states are counted down to −12 eV, or −17 for K 3p. A shell may have gaps between its marks, so its centre is a mean and needn't be a level. Weight in a distant band can pull a mark far out, and the centre too.", "The shares of the highest filled and the lowest empty state are means over any states that are degenerate with them. Those within 0.3 eV can differ, since a flatter band nearby can outweigh that state.", "The rest of the states lies in shells that aren't named, such as most elements' outer s, or in no orbital, as between the atoms. Most metals' empty p shells aren't projected on, so their neighbours' counts and shares take in part of that weight.", "These states are calculated without spin–orbit coupling, which would split Ta 5d.", "The remaining notes are on the crystal's structure and ground state.", "A real form can lie above another if it is made at high pressure or temperature. DFT can also misrank two forms, as r²SCAN puts rutile above anatase, and hcp Co above bcc.", "The gap of a halide in r²SCAN is typically 25 to 35% too narrow, by our tests."], "values": {"filled_shells": {"K 3p": {"electrons_per_atom": 6.0, "centre_eV": -9.1, "lower_mark_eV": -9.2, "upper_mark_eV": -9.0}, "Ta 5d": {"electrons_per_atom": 2.0, "centre_eV": -3.32, "lower_mark_eV": -3.6, "upper_mark_eV": -3.1}, "F 2p": {"electrons_per_atom": 5.6, "centre_eV": -1.63, "lower_mark_eV": -3.4, "upper_mark_eV": -0.2}}, "shares_within_0.3_eV_of_the_valence_band_top_percent": {"F 2p": 99, "the rest": 1}, "shares_within_0.3_eV_of_the_conduction_band_bottom_percent": {"Ta 5d": 74, "F 2p": 21, "the rest": 6}, "shares_of_the_highest_filled_state_percent": {"F 2p": 100}, "shares_of_the_lowest_empty_state_percent": {"Ta 5d": 70, "F 2p": 21, "the rest": 9}}, "structure": {"cell": {"a": 9.963, "b": 5.748, "c": 11.282}, "sites": [["K", "4c", 0.023, 0.25, 0.1678], ["K", "4c", 0.1208, 0.25, 0.5555], ["Ta", "4c", 0.2541, 0.25, 0.8829], ["F", "4c", 0.3591, 0.25, 0.0319], ["F", "8d", 0.1013, 0.5287, 0.3487], ["F", "8d", 0.1522, 0.0284, 0.9795], ["F", "8d", 0.175, 0.0438, 0.7646]], "relaxed_in": "r²SCAN", "starting_structure": "a calculated one from the Materials Project"}, "ground_state": {"method": "r²SCAN", "program": "our DFT code", "energy_above_hull_meV_per_atom": 11, "magnetic_order": "none"}, "notes_on_the_results": {"notes": ["The highest energy at which K 3p holds most of the states is −8.96 eV, and the next band begins 5.25 eV above that.", "The remaining notes are on the crystal's structure and ground state.", "The crystal lies 11 meV per atom above another structure of this formula, a measured one (COD 1530889) in space group P2_1/c."]}, "run_times": {"this_property": ["Our DFT code, r²SCAN single point with density of states (40 atoms, 45 k-points, 300-point k-mesh for the density of states): 2.0 min on 16 vCPUs (Intel Xeon)."]}}